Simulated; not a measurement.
{"subject": "A step of wet etching: the Si–O bond of Si(OH)–O at a bridgehead of the cage Si(OSiH₂O)₃SiH, attacked in water by HF with H₃O⁺, with 3 further water molecules", "context": "The cluster is a free molecule that stands for one site of SiO₂, with no lattice to hold it. The etchant is met in acidified HF. Clusters and etchants are crossed systematically, so this needn't be a workable etch, and one step's rate isn't a film's etch rate.", "cluster_smiles": "O[Si:1]12O[SiH2]O[SiH](O[SiH2]O1)O[SiH2][O:2]2", "etchant_smiles": "[FH:3].[OH3+]", "numbered_atoms": "1 is the centre, 2 leaves it, and 3 or an atom like it attacks. Protons on N, O, S and halogens are free to move, so the names are of the starting forms.", "total_charge": 1, "method": {"search": "A learned potential (OrbMol-v2), with a correction for the solvent that we fitted to DFT, searched at random for the complexes, intermediates and saddles, with protons passing directly or by way of the other molecules. It kept only paths on which the named etchant breaks the named bond, though a water may bind the centre too, and which leave the cluster's other bonds whole. So an attack by another of the molecules, on another bond or on a capping group may be faster. Most of that search ran on a quicker network that we taught to copy the potential, which then refined the lowest. All structures are closed shells, so no path by way of radicals, or of the solid's own electrons and holes, was searched.", "structures_and_vibrations": "B3LYP-D4 in PySCF, in a C-PCM continuum of water with SMD's radii (but at least 2 Å for metals), then converged the lowest candidates, followed each saddle downhill to both its ends by relaxations in short steps, and gave the vibrations, by differences of its forces. Its basis is def2-SVP on H to F, and def2-TZVP on heavier atoms without the main groups' f functions, with diffuse functions on N, chalcogens and halogens. Every structure, vibration and energy here is from DFT or beyond. ", "energies": "Final energies are single points by PySCF, in the def2-TZVPD basis with density fitting, in SMD's continuum of water at 25 °C, with SMD18's radii for Br and I and at least 2 Å for each metal. Elements past Kr have def2's scalar-relativistic core potentials, and there is no other relativity, no spin–orbit coupling and no counterpoise correction. The second continuum is C-PCM, with 1.2 times the van der Waals radii (1.32 Å for H, and at least 2.4 Å for metals) and no surface tensions. The values in a vacuum are on the same structures. There most ions with two or more negative charges don't bind their last electrons, which only the basis holds in. CCSD(T) is a composite estimate of its basis limit in a vacuum, with ωB97M-V's solvation energy added: Hartree–Fock in quadruple zeta, MP2's correlation extrapolated from triple and quadruple zeta (both by PySCF), and Psi4's DLPNO-CCSD(T) less its local MP2 in triple zeta, with its normal cut-offs, but for a tight one on pairs and looser ones on triples. The bases are jun-cc-pV(n+d)Z for H, B to F and Al to Cl, cc-pwCVnZ for the d block, and aug-cc-pwCVnZ less its highest diffuse shell for the heavier p block, with core potentials from Cu on. The d block's outer cores and the heavier p block's d shells are correlated, and other cores are frozen. On 14 small reactions of ours, the local approximation was 0.014 eV (0.6% of their mean size) from canonical CCSD(T) on average, and at most 0.04 eV (3%), and bound every complex a little too weakly.", "charges_and_bond_orders": "Charges, Wiberg's bond orders (both in intrinsic atomic orbitals) and frontier levels are ωB97M-V's in SMD. Atoms are numbered by their lines in that point's own structure, and angles are in degrees.", "free_energies": "A free energy adds to each method's energy the zero-point and thermal terms of a rigid rotor and harmonic oscillator, with Grimme's free-rotor entropy for soft modes, at 1 mol/L. Each state is the lowest arrangement that was found for it, with no symmetry number or entropy of conformers, so values are for one bond. Changes of conformer and of hydrogen bonds, the moves of protons away from an intermediate's centre or within the reactants' and products' complexes, and a metal's uptake of water are all taken to be fast.", "barriers_and_rates": "The barrier is the largest rise in free energy along the path, from the separate reactants, their complex, or any intermediate that is reached before that rise's top. B3LYP-D4, with estimated thermal terms, judges which minima off the path are so reached. But where such a minimum seemed deep enough to raise the barrier, and its way in lay within about 30 kJ/mol of that top, ωB97M-V at 25 °C settles it for all methods. Every method's barrier is along the path that is lowest by ωB97M-V, which needn't be its own lowest. Rates are Eyring's, with no tunnelling or recrossing. The continuum is that of pure water at 25 °C at every temperature, which is a rough stand-in for a hot or concentrated bath, and its own entropy is counted in the energy. Bringing molecules together costs a gas's entropy here, so a barrier from the separate reactants probably grows too fast with temperature, by roughly 15 kJ/mol in 100 K, and these rates give no reliable activation energy."}, "known_errors": "These calculations missed their check against measurements, in every method. On 31 measured rates of molecules in water, ωB97M-V's barriers are 13 kJ/mol (17%) off on average, which is over a hundredfold in rate. It orders 49 of 53 clearly different pairs of molecules' rates rightly, but its differences are about as far off as the measured ones are large. Against 19 etch rates of Si, Ge and their compounds, each taken as one site's barrier, it's 27 kJ/mol (30%) off, and orders only 16 of 21 clear pairs rightly, so it doesn't predict selectivities. Its 22 activation energies are 30 kJ/mol (51%) too low on average. No molecule tested an oxidation, fluoride's attack on Si, or any bond of Si or Ge but Si–O, and nothing tested HfO₂, ZrO₂, a low-k film or any III–V compound but AlN. For Si–O bonds, ωB97M-V's barriers are 13 kJ/mol (19%) too high on average for four methylsiloxanes with H₃O⁺ and OH⁻, but 30 (30%) too low against six etch rates of silica. In our own tests, three new searches in place of the one, with an earlier and less thorough way of following them up, moved 102 barriers by 4 kJ/mol (6%) on average, 13 of them by over 10, and by at most 26. Converging and vibrating the structures again in a triple-zeta basis on every atom moved 21 smaller cases' barriers by 1.2 kJ/mol (1.4%) on average, and by at most 4. The forces leave out the grid's response. Adding it, on a finer grid, moved 34 structures' free energies by 0.3 kJ/mol on average (0.4% of a typical barrier), and by at most 3.", "separate_reactants": {"about": "The zero of every level is the cluster alone at 1 mol/L, and the etchant together with its waters at 1 mol/L, each in the continuum. That leaves out the coming together of HF and H₃O⁺ from a dilute bath, whose free energy is +21 kJ/mol by ωB97M-V at 1 mol/L, from three waters round each.", "cluster": {"centre": "Si2", "centre's_charge": 1.95, "centre's_neighbours": [{"atoms": "Si2–O12", "group": "O(Si), which leaves", "length_ang": 1.628, "bond_order": 0.71, "charge": -1.02, "hydrogen_bonds_accepted": 0}, {"atoms": "Si2–O1", "group": "OH", "length_ang": 1.62, "bond_order": 0.79, "charge": -0.9, "hydrogen_bonds_accepted": 0, "angle_from_the_leaving_atom": 111}, {"atoms": "Si2–O3", "group": "O(Si)", "length_ang": 1.624, "bond_order": 0.72, "charge": -1.01, "hydrogen_bonds_accepted": 0, "angle_from_the_leaving_atom": 109}, {"atoms": "Si2–O9", "group": "O(Si)", "length_ang": 1.628, "bond_order": 0.71, "charge": -1.02, "hydrogen_bonds_accepted": 0, "angle_from_the_leaving_atom": 108}], "highest_filled_eV": -10.723, "lowest_empty_eV": 0.723, "imaginary_modes_counted_as_real_per_cm": ["5i"]}, "etchant_with_its_waters": {"molecules": "HF + H₃O⁺ + 3 H₂O", "highest_filled_eV": -12.274, "imaginary_modes_counted_as_real_per_cm": ["30i"]}}, "mechanism": "associative: the centre takes a new group, and the bond breaks afterwards", "lowest_path_found": [{"point": "the reactants' complex", "molecules": "Si₅H₈O₇ + HF + H₃O⁺ + 3 H₂O", "free_energy_at_25_C_kJ_per_mol": {"ωB97M-V": 34.5, "PBE0-D3(BJ)": 29.8, "r²SCAN-D4": 32.4, "LC-ωPBE-D3(BJ)": 33.9, "ωB97M-V in C-PCM": 33.4}, "energy_without_thermal_terms_by_ωB97M-V_kJ_per_mol": -33.9, "centre": "Si2", "centre's_charge": 1.94, "centre's_neighbours": [{"atoms": "Si2–O12", "group": "O(Si), which leaves", "length_ang": 1.619, "bond_order": 0.74, "charge": -1.01, "hydrogen_bonds_accepted": 0}, {"atoms": "Si2–O1", "group": "OH", "length_ang": 1.613, "bond_order": 0.79, "charge": -0.88, "hydrogen_bonds_accepted": 1, "angle_from_the_leaving_atom": 108}, {"atoms": "Si2–O3", "group": "O(Si)", "length_ang": 1.622, "bond_order": 0.73, "charge": -1.01, "hydrogen_bonds_accepted": 0, "angle_from_the_leaving_atom": 110}, {"atoms": "Si2–O9", "group": "O(Si)", "length_ang": 1.653, "bond_order": 0.68, "charge": -1.0, "hydrogen_bonds_accepted": 1, "angle_from_the_leaving_atom": 109}]}, {"point": "saddle 1", "what": "Between the two ends of its descents, Si2–F13 forms and H26 moves from F13 to O15.", "unstable_mode_per_cm": "219i", "that_mode_mostly_changes": ["Si2–F13", "F13–H26", "O15–H26"], "free_energy_at_25_C_kJ_per_mol": {"ωB97M-V": 69.9, "PBE0-D3(BJ)": 74.3, "r²SCAN-D4": 69.0, "LC-ωPBE-D3(BJ)": 73.8, "ωB97M-V in C-PCM": 81.8}, "energy_without_thermal_terms_by_ωB97M-V_kJ_per_mol": -11.4, "centre": "Si2", "centre's_charge": 1.9, "centre's_neighbours": [{"atoms": "Si2–O12", "group": "O(Si), which leaves", "length_ang": 1.634, "bond_order": 0.71, "charge": -1.0, "hydrogen_bonds_accepted": 0}, {"atoms": "Si2–O1", "group": "OH", "length_ang": 1.657, "bond_order": 0.73, "charge": -0.85, "hydrogen_bonds_accepted": 1, "angle_from_the_leaving_atom": 120}, {"atoms": "Si2–O3", "group": "O(Si)", "length_ang": 1.7, "bond_order": 0.6, "charge": -1.01, "hydrogen_bonds_accepted": 1, "angle_from_the_leaving_atom": 99}, {"atoms": "Si2–O9", "group": "O(Si)", "length_ang": 1.638, "bond_order": 0.7, "charge": -1.01, "hydrogen_bonds_accepted": 0, "angle_from_the_leaving_atom": 116}, {"atoms": "Si2–F13", "group": "F", "length_ang": 2.123, "bond_order": 0.24, "charge": -0.58, "hydrogen_bonds_accepted": 1, "angle_from_the_leaving_atom": 84}], "other_changing_bonds": [{"atoms": "F13–H26", "length_ang": 1.229, "bond_order": 0.33}, {"atoms": "O15–H26", "length_ang": 1.131, "bond_order": 0.49}]}, {"point": "intermediate 1", "what": "an adduct", "molecules": "Si₅H₈O₇F⁻ + 2 H₃O⁺ + 2 H₂O", "free_energy_at_25_C_kJ_per_mol": {"ωB97M-V": 52.4, "PBE0-D3(BJ)": 56.6, "r²SCAN-D4": 52.3, "LC-ωPBE-D3(BJ)": 53.1, "ωB97M-V in C-PCM": 67.4}, "energy_without_thermal_terms_by_ωB97M-V_kJ_per_mol": -28.1, "centre": "Si2", "centre's_charge": 1.91, "centre's_neighbours": [{"atoms": "Si2–O12", "group": "O(Si), which leaves", "length_ang": 1.801, "bond_order": 0.48, "charge": -0.99, "hydrogen_bonds_accepted": 1}, {"atoms": "Si2–O1", "group": "OH", "length_ang": 1.699, "bond_order": 0.65, "charge": -0.81, "hydrogen_bonds_accepted": 1, "angle_from_the_leaving_atom": 86}, {"atoms": "Si2–O3", "group": "O(Si)", "length_ang": 1.664, "bond_order": 0.66, "charge": -1.01, "hydrogen_bonds_accepted": 0, "angle_from_the_leaving_atom": 91}, {"atoms": "Si2–O9", "group": "O(Si)", "length_ang": 1.663, "bond_order": 0.67, "charge": -1.01, "hydrogen_bonds_accepted": 0, "angle_from_the_leaving_atom": 92}, {"atoms": "Si2–F13", "group": "F", "length_ang": 1.705, "bond_order": 0.51, "charge": -0.64, "hydrogen_bonds_accepted": 0, "angle_from_the_leaving_atom": 174}]}, {"point": "saddle 2", "what": "Between the two ends of its descents, Si2–O12 breaks and H28 moves from O15 to O12.", "unstable_mode_per_cm": "501i", "that_mode_mostly_changes": ["O12–H28", "O15–H28"], "free_energy_at_25_C_kJ_per_mol": {"ωB97M-V": 53.0, "PBE0-D3(BJ)": 56.0, "r²SCAN-D4": 50.0, "LC-ωPBE-D3(BJ)": 55.4, "ωB97M-V in C-PCM": 66.1}, "energy_without_thermal_terms_by_ωB97M-V_kJ_per_mol": -26.9, "centre": "Si2", "centre's_charge": 1.91, "centre's_neighbours": [{"atoms": "Si2–O12", "group": "O(Si), which leaves", "length_ang": 1.892, "bond_order": 0.41, "charge": -0.93, "hydrogen_bonds_accepted": 1}, {"atoms": "Si2–O1", "group": "OH", "length_ang": 1.677, "bond_order": 0.69, "charge": -0.84, "hydrogen_bonds_accepted": 1, "angle_from_the_leaving_atom": 88}, {"atoms": "Si2–O3", "group": "O(Si)", "length_ang": 1.649, "bond_order": 0.68, "charge": -1.01, "hydrogen_bonds_accepted": 0, "angle_from_the_leaving_atom": 89}, {"atoms": "Si2–O9", "group": "O(Si)", "length_ang": 1.652, "bond_order": 0.69, "charge": -1.01, "hydrogen_bonds_accepted": 0, "angle_from_the_leaving_atom": 90}, {"atoms": "Si2–F13", "group": "F", "length_ang": 1.703, "bond_order": 0.5, "charge": -0.61, "hydrogen_bonds_accepted": 1, "angle_from_the_leaving_atom": 176}], "other_changing_bonds": [{"atoms": "O12–H28", "length_ang": 1.247, "bond_order": 0.38}, {"atoms": "O15–H28", "length_ang": 1.177, "bond_order": 0.45}]}, {"point": "the products' complex", "molecules": "Si₅H₉O₇F + H₃O⁺ + 3 H₂O", "free_energy_at_25_C_kJ_per_mol": {"ωB97M-V": 5.3, "PBE0-D3(BJ)": 4.3, "r²SCAN-D4": 4.8, "LC-ωPBE-D3(BJ)": 9.3, "ωB97M-V in C-PCM": 4.1}, "energy_without_thermal_terms_by_ωB97M-V_kJ_per_mol": -60.5, "centre": "Si2", "centre's_charge": 2.02, "centre's_neighbours": [{"atoms": "Si2–O12", "group": "OH(Si), which leaves", "length_ang": 4.002, "bond_order": 0, "charge": -0.88, "hydrogen_bonds_accepted": 1}, {"atoms": "Si2–O1", "group": "OH", "length_ang": 1.624, "bond_order": 0.75, "charge": -0.89, "hydrogen_bonds_accepted": 1}, {"atoms": "Si2–O3", "group": "O(Si)", "length_ang": 1.605, "bond_order": 0.75, "charge": -1.01, "hydrogen_bonds_accepted": 0}, {"atoms": "Si2–O9", "group": "O(Si)", "length_ang": 1.607, "bond_order": 0.75, "charge": -1.01, "hydrogen_bonds_accepted": 0}, {"atoms": "Si2–F13", "group": "F", "length_ang": 1.604, "bond_order": 0.64, "charge": -0.58, "hydrogen_bonds_accepted": 0}]}], "barrier": {"at_25_C_kJ_per_mol": {"ωB97M-V": 69.9, "PBE0-D3(BJ)": 74.3, "r²SCAN-D4": 69.0, "LC-ωPBE-D3(BJ)": 73.8, "ωB97M-V in C-PCM": 81.8}, "range_over_the_methods_kJ_per_mol": 12.8, "that_range_as_percent_of_ωB97M-V's_barrier": 18, "by_ωB97M-V_it_runs": "from the separate reactants to saddle 1", "its_parts_by_ωB97M-V_kJ_per_mol": {"energy_in_a_vacuum": 2.9, "the_continuum": -14.3, "zero_point_energy": 17.3, "thermal_enthalpy": -3.4, "minus_T_times_entropy": 67.4}, "the_same_rise_by_the_structures'_B3LYP-D4_kJ_per_mol": 75.8}, "rates": [{"celsius": 25, "barrier_by_ωB97M-V_kJ_per_mol": 69.9, "log10_of_the_rate_per_second_with_1_mol_per_L_of_etchant_with_its_parts_together": {"ωB97M-V": 0.5, "PBE0-D3(BJ)": -0.2, "r²SCAN-D4": 0.7, "LC-ωPBE-D3(BJ)": -0.1, "ωB97M-V in C-PCM": -1.5}}, {"celsius": 80, "barrier_by_ωB97M-V_kJ_per_mol": 82.4, "log10_of_the_rate_per_second_with_1_mol_per_L_of_etchant_with_its_parts_together": {"ωB97M-V": 0.7, "PBE0-D3(BJ)": 0.0, "r²SCAN-D4": 0.8, "LC-ωPBE-D3(BJ)": 0.1, "ωB97M-V in C-PCM": -1.1}}], "another_path": {"mechanism": "associative: the centre takes a new group, and the bond breaks afterwards", "points": ["the reactants' complex", {"point": "saddle 3", "what": "Between the two ends of its descents, Si2–F13 forms, H18 moves from O17 to O1 and H30 moves from F13 to O15.", "unstable_mode_per_cm": "224i", "that_mode_mostly_changes": ["O15–H30", "F13–H30", "Si2–F13"], "free_energy_at_25_C_kJ_per_mol": {"ωB97M-V": 77.5, "PBE0-D3(BJ)": 82.9, "r²SCAN-D4": 74.8, "LC-ωPBE-D3(BJ)": 80.8, "ωB97M-V in C-PCM": 78.6}, "energy_without_thermal_terms_by_ωB97M-V_kJ_per_mol": 17.7, "centre": "Si2", "centre's_charge": 1.93, "centre's_neighbours": [{"atoms": "Si2–O12", "group": "O(Si), which leaves", "length_ang": 1.657, "bond_order": 0.67, "charge": -1.02, "hydrogen_bonds_accepted": 0}, {"atoms": "Si2–O1", "group": "OH₂", "length_ang": 1.673, "bond_order": 0.65, "charge": -0.73, "hydrogen_bonds_accepted": 0, "angle_from_the_leaving_atom": 96}, {"atoms": "Si2–O3", "group": "O(Si)", "length_ang": 1.625, "bond_order": 0.73, "charge": -1.0, "hydrogen_bonds_accepted": 0, "angle_from_the_leaving_atom": 103}, {"atoms": "Si2–O9", "group": "O(Si)", "length_ang": 1.625, "bond_order": 0.72, "charge": -1.0, "hydrogen_bonds_accepted": 0, "angle_from_the_leaving_atom": 103}, {"atoms": "Si2–F13", "group": "F", "length_ang": 2.258, "bond_order": 0.18, "charge": -0.57, "hydrogen_bonds_accepted": 1, "angle_from_the_leaving_atom": 174}], "other_changing_bonds": [{"atoms": "O1–H18", "length_ang": 1.09, "bond_order": 0.53}, {"atoms": "F13–H30", "length_ang": 1.141, "bond_order": 0.41}, {"atoms": "O15–H30", "length_ang": 1.207, "bond_order": 0.42}, {"atoms": "O17–H18", "length_ang": 1.364, "bond_order": 0.28}]}, {"point": "intermediate 2", "what": "an adduct", "molecules": "Si₅H₉O₇F + H₃O⁺ + 3 H₂O", "free_energy_at_25_C_kJ_per_mol": {"ωB97M-V": 46.9, "PBE0-D3(BJ)": 53.3, "r²SCAN-D4": 50.0, "LC-ωPBE-D3(BJ)": 51.9, "ωB97M-V in C-PCM": 51.7}, "energy_without_thermal_terms_by_ωB97M-V_kJ_per_mol": -33.3, "centre": "Si2", "centre's_charge": 1.93, "centre's_neighbours": [{"atoms": "Si2–O12", "group": "O(Si), which leaves", "length_ang": 1.641, "bond_order": 0.7, "charge": -1.01, "hydrogen_bonds_accepted": 0}, {"atoms": "Si2–O1", "group": "OH₂", "length_ang": 1.98, "bond_order": 0.36, "charge": -0.69, "hydrogen_bonds_accepted": 0, "angle_from_the_leaving_atom": 86}, {"atoms": "Si2–O3", "group": "O(Si)", "length_ang": 1.639, "bond_order": 0.7, "charge": -1.01, "hydrogen_bonds_accepted": 0, "angle_from_the_leaving_atom": 120}, {"atoms": "Si2–O9", "group": "O(Si)", "length_ang": 1.72, "bond_order": 0.59, "charge": -1.0, "hydrogen_bonds_accepted": 1, "angle_from_the_leaving_atom": 97}, {"atoms": "Si2–F13", "group": "F", "length_ang": 1.629, "bond_order": 0.61, "charge": -0.57, "hydrogen_bonds_accepted": 1, "angle_from_the_leaving_atom": 118}]}, {"point": "saddle 4", "what": "Between the two ends of its descents, Si2–O12 breaks, H26 moves from O1 to O16 and H28 moves from O15 to O12.", "unstable_mode_per_cm": "394i", "that_mode_mostly_changes": ["O15–H28", "O12–H28"], "free_energy_at_25_C_kJ_per_mol": {"ωB97M-V": 48.9, "PBE0-D3(BJ)": 53.2, "r²SCAN-D4": 46.9, "LC-ωPBE-D3(BJ)": 49.6, "ωB97M-V in C-PCM": 50.0}, "energy_without_thermal_terms_by_ωB97M-V_kJ_per_mol": -14.9, "centre": "Si2", "centre's_charge": 1.94, "centre's_neighbours": [{"atoms": "Si2–O12", "group": "OH(Si), which leaves", "length_ang": 1.875, "bond_order": 0.41, "charge": -0.9, "hydrogen_bonds_accepted": 0}, {"atoms": "Si2–O1", "group": "OH₂", "length_ang": 1.709, "bond_order": 0.61, "charge": -0.72, "hydrogen_bonds_accepted": 0, "angle_from_the_leaving_atom": 84}, {"atoms": "Si2–O3", "group": "O(Si)", "length_ang": 1.645, "bond_order": 0.7, "charge": -1.01, "hydrogen_bonds_accepted": 0, "angle_from_the_leaving_atom": 90}, {"atoms": "Si2–O9", "group": "O(Si)", "length_ang": 1.646, "bond_order": 0.68, "charge": -1.01, "hydrogen_bonds_accepted": 0, "angle_from_the_leaving_atom": 89}, {"atoms": "Si2–F13", "group": "F", "length_ang": 1.671, "bond_order": 0.54, "charge": -0.63, "hydrogen_bonds_accepted": 0, "angle_from_the_leaving_atom": 173}], "other_changing_bonds": [{"atoms": "O1–H26", "length_ang": 1.069, "bond_order": 0.56}, {"atoms": "O12–H28", "length_ang": 1.168, "bond_order": 0.45}, {"atoms": "O15–H28", "length_ang": 1.249, "bond_order": 0.38}, {"atoms": "O16–H26", "length_ang": 1.408, "bond_order": 0.26}], "other_imaginary_modes_counted_as_real_per_cm": ["53i"]}, "the products' complex"], "barrier_at_25_C_kJ_per_mol": {"ωB97M-V": 77.5, "PBE0-D3(BJ)": 82.9, "r²SCAN-D4": 74.8, "LC-ωPBE-D3(BJ)": 80.8, "ωB97M-V in C-PCM": 78.6}}, "net_reaction": {"about": "That bond's reaction with the neutral reagent, between separate molecules in the continuum with no explicit water, each at 1 mol/L but for water, which is pure. Against eight measured equilibria, ωB97M-V's net reactions are 28 kJ/mol (109%) too favourable for the four in which HF replaces a borate's OH, and 6 (47%) off on average for the rest. Against the NBS tables (Wagman et al., J. Phys. Chem. Ref. Data 11, Suppl. 2, 1982), ωB97M-V in SMD hydrates a lone HF 14 kJ/mol (43%) too weakly, and a water 4 kJ/mol (16%) too strongly, which by itself makes the side with HF too high.", "smiles": "F + O[Si]12O[SiH2]O[SiH](O[SiH2]O1)O[SiH2]O2 >> O[SiH2]O[SiH]1O[SiH2]O[Si](O)(F)O[SiH2]O1", "free_energy_at_25_C_kJ_per_mol": {"ωB97M-V": -12.5, "PBE0-D3(BJ)": -13.6, "r²SCAN-D4": -19.0, "LC-ωPBE-D3(BJ)": -9.3, "CCSD(T)": -11.2, "ωB97M-V in C-PCM": -10.5}, "energy_without_thermal_terms_by_ωB97M-V_kJ_per_mol": -55.1}, "other_saddles_or_held_points": {"about": "These are the structures' own B3LYP-D4 energies, with no thermal terms, above the reactants' complex. None is on the paths above.", "list": [{"between": ["the products' complex", "an adduct"], "is_a_saddle": true, "energy_kJ_per_mol": 30.2, "changing_bonds_ang": ["Si–O 2.21"]}, {"between": ["intermediate 1", "an adduct"], "is_a_saddle": true, "energy_kJ_per_mol": 34.5, "changing_bonds_ang": ["O–H 1.26", "O–H 1.17"]}, {"between": ["the reactants' complex", "an adduct"], "is_a_saddle": true, "energy_kJ_per_mol": 76.0, "changing_bonds_ang": ["Si–F 2.37", "O–H 1.48", "F–H 1.20", "O–H 1.15", "O–H 1.05"]}, {"between": ["the reactants' complex", "the products' complex"], "is_a_saddle": true, "energy_kJ_per_mol": 86.0, "changing_bonds_ang": ["Si–F 2.18", "O–H 1.41", "F–H 1.15", "O–H 1.20", "O–H 1.07"]}]}, "starts_in_the_search": 9673, "series": ["SiOH with three bridges to a siloxane cage, in which what changes is the cage", "Si(OH)–O at a bridgehead of the cage Si(OSiH₂O)₃SiH with each etchant"], "structures_ang": {"the separate cluster": ["O 3.121 0.729 -0.788", "Si 1.586 0.390 -0.397", "O 1.394 -1.207 -0.616", "Si 0.344 -2.466 -0.473", "O -1.126 -1.880 -0.032", "Si -1.972 -0.577 0.472", "O -1.978 0.540 -0.719", "Si -1.043 1.428 -1.739", "O 0.536 1.197 -1.345", "O -1.230 0.056 1.782", "Si 0.129 0.795 2.339", "O 1.268 0.768 1.154", "H 3.446 1.640 -0.723", "H 0.219 -3.132 -1.781", "H 0.834 -3.377 0.578", "H -3.339 -0.963 0.806", "H -1.264 0.962 -3.120", "H -1.373 2.854 -1.568", "H -0.185 2.198 2.667", "H 0.635 0.046 3.503"], "the reactants' complex": ["O -1.610 0.075 -0.625", "Si -0.491 -0.612 0.311", "O -1.062 -1.059 1.762", "Si -0.970 -2.162 2.984", "O 0.605 -2.607 3.144", "Si 2.063 -2.465 2.418", "O 2.401 -0.875 2.244", "Si 1.864 0.613 1.822", "O 0.755 0.439 0.586", "O 1.983 -3.137 0.933", "Si 1.328 -2.979 -0.567", "O 0.084 -1.902 -0.481", "F 0.809 0.584 -3.634", "O -2.632 2.446 -0.041", "O -1.393 -0.236 -3.303", "O 1.173 2.066 -1.577", "O -0.711 3.687 -1.546", "H -1.576 -0.118 -2.334", "H -1.772 -3.349 2.635", "H -1.422 -1.512 4.224", "H 3.092 -3.122 3.217", "H 2.978 1.410 1.287", "H 1.195 1.239 2.976", "H 2.354 -2.458 -1.489", "H 0.785 -4.279 -0.994", "H -2.031 0.949 -0.376", "H -2.622 2.662 0.906", "H -1.435 3.322 -0.977", "H -3.552 2.575 -0.325", "H -2.047 0.309 -3.773", "H -0.185 0.218 -3.515", "H 1.063 1.474 -0.788", "H 0.373 2.774 -1.558", "H -0.458 4.535 -1.149", "H 1.069 1.491 -2.398"], "saddle 1": ["O -0.284 2.148 -0.506", "Si -0.576 0.785 0.390", "O -1.614 0.060 -0.744", "Si -3.085 -0.662 -0.633", "O -2.991 -1.937 0.408", "Si -2.067 -2.542 1.612", "O -0.542 -2.739 1.063", "Si 0.707 -2.003 0.285", "O 0.574 -0.379 0.456", "O -2.051 -1.476 2.853", "Si -1.884 0.143 3.116", "O -1.590 0.859 1.670", "F 0.772 1.774 1.699", "O 3.298 0.750 -1.399", "O 3.036 1.347 1.187", "O 1.165 1.609 -2.665", "O -0.343 -0.332 -3.227", "H 0.220 2.827 -0.029", "H -4.101 0.280 -0.125", "H -3.429 -1.179 -1.969", "H -2.601 -3.823 2.066", "H 1.967 -2.427 0.919", "H 0.657 -2.370 -1.145", "H -0.759 0.345 4.047", "H -3.149 0.687 3.638", "H 1.953 1.558 1.432", "H 4.128 1.112 -1.756", "H 3.382 -0.215 -1.490", "H -0.862 -0.277 -2.392", "H 3.139 1.132 0.210", "H 3.570 2.141 1.364", "H 2.021 1.272 -2.241", "H 0.608 1.948 -1.898", "H 0.630 0.779 -3.003", "H 0.099 -1.196 -3.193"], "intermediate 1": ["O -2.002 -0.599 -0.161", "Si -1.158 0.875 -0.189", "O -1.140 1.891 1.129", "Si -0.973 3.459 1.546", "O 0.620 3.857 1.357", "Si 1.956 3.022 0.909", "O 1.892 2.733 -0.695", "Si 1.258 1.782 -1.881", "O -0.277 1.362 -1.513", "O 1.988 1.597 1.708", "Si 1.146 0.182 1.816", "O 0.240 -0.050 0.469", "F -2.562 1.606 -0.824", "O 0.000 -4.108 0.332", "O 0.950 -2.018 -0.989", "O -0.271 -1.722 -3.220", "O -1.786 -2.529 1.370", "H -2.914 -0.542 -0.486", "H -1.339 3.607 2.967", "H -1.772 4.346 0.676", "H 3.148 3.805 1.226", "H 2.111 0.586 -2.029", "H 1.228 2.577 -3.124", "H 0.321 0.219 3.040", "H 2.128 -0.919 1.870", "H 0.663 -1.224 -0.394", "H -0.382 -4.834 -0.191", "H 0.629 -4.525 0.946", "H -1.085 -3.176 1.021", "H 0.474 -1.916 -1.895", "H 0.622 -2.856 -0.546", "H -0.694 -0.848 -3.238", "H 0.330 -1.725 -3.984", "H -1.509 -2.230 2.256", "H -1.841 -1.682 0.720"], "saddle 2": ["O 0.816 1.580 1.175", "Si -0.325 0.383 0.899", "O -0.900 -0.563 2.122", "Si -2.236 -1.375 2.609", "O -2.330 -2.740 1.682", "Si -1.355 -3.414 0.553", "O -1.480 -2.569 -0.837", "Si -1.004 -1.227 -1.662", "O -0.831 0.032 -0.634", "O 0.191 -3.340 1.082", "Si 1.377 -2.270 1.475", "O 1.113 -0.829 0.696", "F -1.546 1.556 1.084", "O -1.706 3.574 -0.779", "O 2.688 -0.191 -1.033", "O 0.825 3.440 -0.651", "O 1.692 1.802 -2.508", "H 1.728 1.266 1.282", "H -2.053 -1.757 4.020", "H -3.462 -0.583 2.396", "H -1.747 -4.803 0.331", "H 0.276 -1.519 -2.338", "H -2.064 -0.889 -2.628", "H 2.656 -2.792 0.958", "H 1.405 -2.089 2.936", "H 0.883 2.802 0.135", "H -1.866 2.894 -0.089", "H 1.915 -0.514 -0.205", "H -2.095 4.394 -0.435", "H 2.853 -0.947 -1.623", "H 2.313 0.543 -1.606", "H -0.194 3.596 -0.775", "H 1.153 2.896 -1.438", "H 2.348 2.167 -3.125", "H 0.960 1.487 -3.067"], "the products' complex": ["O 1.777 -1.555 0.125", "Si 0.351 -2.117 -0.409", "O -0.054 -1.465 -1.818", "Si -1.005 -0.716 -2.927", "O -1.967 0.375 -2.176", "Si -2.953 0.723 -0.925", "O -2.971 -0.552 0.096", "Si -2.208 -1.371 1.290", "O -0.750 -1.888 0.739", "O -2.394 2.040 -0.151", "Si -1.130 2.709 0.659", "O 0.219 1.781 0.486", "F 0.486 -3.699 -0.634", "O 0.550 -0.469 4.150", "O 3.334 -0.412 -1.662", "O 1.479 1.670 -1.779", "O 1.665 0.301 1.981", "H 2.426 -1.180 -0.542", "H -0.141 -0.005 -3.881", "H -1.843 -1.739 -3.582", "H -4.309 0.985 -1.405", "H -3.026 -2.542 1.646", "H -1.967 -0.471 2.433", "H -1.438 2.733 2.101", "H -0.911 4.058 0.098", "H 0.658 -1.424 4.291", "H 0.711 1.748 -0.401", "H -0.411 -0.328 4.124", "H 1.194 -0.022 2.837", "H 4.227 -0.176 -1.364", "H 3.459 -0.910 -2.486", "H 2.165 0.964 -1.777", "H 1.956 2.491 -1.971", "H 1.048 0.945 1.476", "H 1.772 -0.482 1.357"], "saddle 3": ["O 1.481 0.190 0.671", "Si 0.191 0.375 -0.377", "O -0.219 1.887 -0.809", "Si -0.598 2.666 -2.210", "O -1.591 1.708 -3.101", "Si -2.066 0.180 -3.434", "O -2.868 -0.413 -2.138", "Si -2.649 -0.805 -0.554", "O -1.045 -0.669 -0.219", "O -0.742 -0.737 -3.706", "Si 0.689 -1.168 -3.007", "O 0.969 -0.190 -1.726", "F -0.647 1.130 1.580", "O 1.808 0.682 3.139", "O -1.707 -0.487 2.912", "O 0.341 -1.459 4.198", "O 3.633 -0.786 0.015", "H 2.422 -0.249 0.340", "H 0.631 2.933 -2.980", "H -1.320 3.900 -1.857", "H -2.938 0.169 -4.604", "H -3.036 -2.209 -0.340", "H -3.431 0.133 0.270", "H 1.772 -0.973 -3.986", "H 0.584 -2.575 -2.569", "H 1.384 1.497 3.459", "H 1.529 0.445 1.670", "H 0.994 -0.790 3.893", "H 2.756 0.790 3.325", "H -1.180 0.360 2.232", "H -2.315 -0.073 3.546", "H 0.653 -2.306 3.842", "H -0.969 -0.927 3.451", "H 3.918 -0.475 -0.861", "H 3.566 -1.753 -0.065"], "intermediate 2": ["O -1.063 -0.860 -1.999", "Si 0.458 -0.398 -0.819", "O -0.720 -0.155 0.294", "Si -0.889 -0.212 1.926", "O -0.147 -1.561 2.503", "Si 1.045 -2.646 2.238", "O 2.431 -1.846 1.906", "Si 3.020 -0.687 0.889", "O 1.769 0.098 0.177", "O 0.649 -3.565 0.942", "Si 0.709 -3.478 -0.703", "O 1.010 -1.916 -1.110", "F 0.766 0.752 -1.930", "O -3.183 0.710 -1.701", "O 1.551 2.779 0.838", "O 0.032 3.393 -1.078", "O -2.346 2.991 -0.412", "H -1.865 -0.262 -1.934", "H -2.329 -0.307 2.224", "H -0.273 0.976 2.547", "H 1.214 -3.494 3.415", "H 3.882 -1.348 -0.110", "H 3.767 0.298 1.692", "H 1.830 -4.291 -1.206", "H -0.592 -3.925 -1.233", "H -0.868 -0.983 -2.942", "H -3.853 0.234 -1.183", "H -2.674 2.160 -0.839", "H -3.627 0.945 -2.532", "H 1.099 2.826 1.696", "H 1.681 1.815 0.667", "H 0.646 3.197 -0.251", "H -0.971 3.219 -0.788", "H -2.418 2.842 0.544", "H 0.258 2.701 -1.731"], "saddle 4": ["O -0.827 0.780 1.483", "Si -0.489 -0.794 0.910", "O 0.940 -1.553 1.206", "Si 2.167 -2.318 0.436", "O 1.600 -3.074 -0.910", "Si 0.537 -3.068 -2.146", "O -0.911 -3.613 -1.611", "Si -2.090 -2.964 -0.653", "O -1.530 -1.510 -0.145", "O 0.353 -1.531 -2.677", "Si -0.047 -0.022 -2.168", "O 0.293 0.107 -0.538", "F -1.208 -1.407 2.288", "O 1.339 3.945 -0.510", "O 2.147 1.501 0.138", "O -1.082 2.799 0.073", "O -1.969 1.215 3.714", "H -1.303 0.927 2.386", "H 3.196 -1.339 0.031", "H 2.710 -3.344 1.343", "H 1.017 -3.922 -3.229", "H -2.328 -3.875 0.482", "H -3.302 -2.736 -1.457", "H -1.472 0.231 -2.421", "H 0.832 0.952 -2.837", "H -0.890 1.654 0.871", "H 1.644 4.685 0.040", "H 1.198 0.781 -0.236", "H 1.467 4.232 -1.429", "H 2.971 1.235 -0.303", "H 1.957 2.445 -0.129", "H -0.240 3.278 -0.127", "H -1.659 3.441 0.515", "H -2.794 0.714 3.819", "H -2.228 2.148 3.790"]}, "run_times": ["search by a learned potential (OrbMol-v2) plus a model of solvation (35 atoms): 867 s on 32 vCPUs (Intel Xeon).", "convergence of saddles, with the descents to their ends, by B3LYP-D4 in C-PCM water, in PySCF, 9 runs (35 atoms): 444 to 5,343 s each on 16 vCPUs (AMD EPYC, Intel Xeon).", "relaxation of the lowest candidates by B3LYP-D4 in C-PCM water, in PySCF, 6 runs (22 to 35 atoms): 97 to 1,384 s each on 16 vCPUs (AMD EPYC).", "vibrations by B3LYP-D4 in C-PCM water, in PySCF, 16 runs (35 atoms): 701 to 1,808 s each on 32 vCPUs (AMD EPYC, Intel Xeon).", "def2-TZVPD single points in PySCF, in four functionals in SMD water, and in ωB97M-V also in C-PCM and a vacuum, 11 runs (35 atoms): 638 to 1,071 s each on 16 vCPUs (AMD EPYC, Intel Xeon).", "search by a learned potential (OrbMol-v2) plus a model of solvation, 3 runs (15 to 22 atoms): 231 to 392 s each on 16 vCPUs (AMD EPYC).", "relaxation of the lowest candidates by B3LYP-D4 in C-PCM water, in PySCF (20 atoms): 63 s on 8 vCPUs (Intel Xeon).", "vibrations by B3LYP-D4 in C-PCM water, in PySCF, 2 runs (20 to 22 atoms): 506 to 1,000 s each on 16 vCPUs (AMD EPYC).", "relaxation of the lowest candidates by B3LYP-D4 in C-PCM water, in PySCF, 2 runs (2 to 15 atoms): 12 to 165 s each on 4 vCPUs (AMD EPYC, Intel Xeon).", "vibrations by B3LYP-D4 in C-PCM water, in PySCF, 2 runs (2 to 15 atoms): 7 to 311 s each on 4 vCPUs (AMD EPYC).", "search by a learned potential (OrbMol-v2) plus a model of solvation (2 atoms): 11 s on 4 vCPUs (AMD EPYC).", "def2-TZVPD single points in PySCF, in four functionals in SMD water, and in ωB97M-V also in C-PCM and a vacuum, 3 runs (2 to 20 atoms): 11 to 708 s each on 4 vCPUs (AMD EPYC, Intel Xeon).", "def2-TZVPD single points in PySCF, in four functionals in SMD water, and in ωB97M-V also in C-PCM and a vacuum (22 atoms): 445 s on 8 vCPUs (AMD EPYC)."]}